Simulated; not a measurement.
{"formula": "La2IrIn", "space_group": "P4/mmm", "property": "orbital make-up of the electronic states", "method": {"name": "r²SCAN, with Löwdin's projections of the states", "program": "our DFT code", "known_error": "In our tests on 61 crystals, our DFT code and VASP agreed within 0.05 eV on a centre and 1 point on a share nine times in ten, but another choice of orbitals often changes a share by 10 to 60% of itself, and typically moves a centre by 0.1 eV, or by 0.3 for an early metal's d and 0.7 for a metal's p."}, "notes": ["Our DFT code projects the states on free atoms' orbitals, made orthogonal by Löwdin's method, and our own script averages over energy, so counts and shares are approximate.", "A shell's centre is the mean energy of the middle 80% of its filled states, over all its element's atoms, and its marks are the means around their 10% and 90% points. Its count includes its share of the bonds, so a formally empty shell has one too.", "Energies are from the Fermi level, and states are counted down to −12 eV, or −17 for La 5d, In 5s and In 5p. A shell may have gaps between its marks, so its centre is a mean and needn't be a level. Weight in a distant band can pull a mark far out, and the centre too.", "Densities of states are of both spins, and are converged to about 5%, except beside narrow peaks and in dips. Those at the Fermi level are averaged over about 0.1 eV, so beside a steep edge they take in its tail.", "The rest of the states lies in shells that aren't named, such as most elements' outer s, or in no orbital, as between the atoms. Most metals' empty p shells aren't projected on, so their neighbours' counts and shares take in part of that weight.", "The d shell of La is wide enough to take in part of the neighbours' states, so its weight in the filled states and at the Fermi level can be too high.", "The f shell of La is empty in the free atom, so its count is mixed in from other states, and its weight in the filled states and at the Fermi level depends much on the projection.", "These states are calculated without spin–orbit coupling, which would split In 5p and Ir 5d."], "values": {"filled_shells": {"La 5d": {"electrons_per_atom": 2.1, "centre_eV": -2.45, "lower_mark_eV": -4.7, "upper_mark_eV": -0.4}, "La 4f": {"electrons_per_atom": 0.2, "centre_eV": -1.79, "lower_mark_eV": -3.4, "upper_mark_eV": -0.3}, "Ir 5d": {"electrons_per_atom": 8.0, "centre_eV": -2.47, "lower_mark_eV": -3.3, "upper_mark_eV": -1.3}, "In 5s": {"electrons_per_atom": 1.3, "centre_eV": -5.16, "lower_mark_eV": -6.5, "upper_mark_eV": -2.6}, "In 5p": {"electrons_per_atom": 2.0, "centre_eV": -1.46, "lower_mark_eV": -4.7, "upper_mark_eV": -0.4}}, "states_at_the_fermi_level_per_eV_per_atom": 0.65, "mean_states_per_eV_per_atom_in_ranges_from_the_fermi_level": {"−1.5 to 0 eV": 0.69, "−0.3 to 0 eV": 0.54, "0 to 0.3 eV": 0.83, "0 to 1.5 eV": 0.93}, "shares_at_the_fermi_level_percent": {"La 5d": 48, "In 5p": 19, "Ir 5d": 16, "La 4f": 6, "In 5s": 2, "the rest": 9}, "states_at_the_fermi_level_per_eV_per_atom_of_its_element": {"La 5d": 0.62, "La 4f": 0.075, "Ir 5d": 0.43, "In 5s": 0.048, "In 5p": 0.5}}, "structure": {"cell": {"a": 3.593, "c": 8.427}, "sites": [["La", "2g", 0, 0, 0.2056], ["Ir", "1c", 0.5, 0.5, 0], ["In", "1d", 0.5, 0.5, 0.5]], "relaxed_in": "r²SCAN", "starting_structure": "a calculated one from the Alexandria database"}, "ground_state": {"method": "r²SCAN", "program": "our DFT code", "energy_above_hull_meV_per_atom": 107, "magnetic_order": "none"}, "notes_on_the_results": {"notes": ["Within 1.5 eV of the Fermi level the density of states, per eV and atom and averaged over about 0.1 eV, is highest (1.29) at +1.05 eV. Within 1.5 eV of the Fermi level it is lowest (0.32) at the lower end of that range.", "The remaining notes are on the crystal's structure and ground state.", "Another structure of this formula, one from Alexandria in space group Cmcm, lies 103 meV per atom below the crystal."]}, "run_times": {"this_property": ["Our DFT code, r²SCAN single point with density of states (4 atoms, 500 k-points, 2,592-point k-mesh for the density of states): 33 s on 4 vCPUs (Intel Xeon)."]}}